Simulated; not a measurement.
{"film": "amorphous In–Sc oxide (In:Sc = 5:1)", "defect": "one added H", "series": "Added H atoms in amorphous In–Sc oxide (In:Sc = 5:1), from site to site", "method": "Plane-wave PAW DFT in our DFT code, at the one k-point (¼, ¼, ¼) and at the film's own fixed lattice. r²SCAN found the structures, with the middle of a smooth cutoff at 330 eV in the searches and then at 540 eV. HSE06, DD-PBE0 and HISS are single points at those structures, at 510 eV. DD-PBE0 has 1/ε∞ = 0.246 of exact exchange, by the film's calculated ε∞, and HISS is a double range-separated hybrid. An even number of electrons was relaxed without spin, and then tested for a lower magnetic state in r²SCAN, but in the hybrids only at saddles with a narrow gap. \"HSE06, relaxed\" is no single point, but has each structure converged again in HSE06. At each charge DFT relaxed starting structures about the site, and for a full shell that stayed there a learned potential proposed more. The lowest form at the site was taken, which needn't be the lowest in the cell. Where hops were searched, it then settled, step by step, into any lower minimum that it reaches with its electrons kept, either over less than 0.2 eV or, if that minimum is no hop away, by a way no higher than its lowest hop. Values are for the settled form unless they say otherwise. H was searched throughout one sphere, of radius 3.5 Å about an O, so its forms lie at different places. At +1 it's a hydroxyl. At −1 it was searched as H⁻ on metal, and separately as a hydroxyl beside two electrons that metals trap within 4.2 Å of the H, and a level takes the lower of those in each method unless it says otherwise. That second search mostly began by drawing two metals together as the O between them made way, or by making room for a lone pair on any Sn, Sb or Ge. It had no learned potential, hops or settling, so how fast its form arises is unknown, and charge 0 wasn't started from it. A hop moves an O or H by over 1.5 Å to another site, or changes what an H is bonded to. It keeps any trapped electrons at every minimum and saddle on its way, and in r²SCAN has a barrier back of at least 0.15 eV. Its barrier is r²SCAN's highest saddle over the start, with no zero-point energy or correction for images. Where it has several, those within 0.1 eV of that one were tested too, and some lower ones, as where its prefactor is large. Its rate adds the waiting time over any of them that lengthens the wait by a quarter or more in some method. An untested one may still be the slowest. A rate is along that one way, and counts no time in any minimum but the start. A hop's end may fall further. A single hop may be undone, so these aren't the activation energies of diffusion. Climbing-image nudged elastic bands (NEBs) ran towards the likeliest neighbouring minima. A saddle was sought at each hump, and any that converged was relaxed down both sides, until saddles, or NEBs with no hump, joined the two ends, or a few rounds had run. The lowest hops found are given, with each sort of end in turn. Rates are from harmonic transition-state theory with quantum modes and no thermal expansion, times Skodje and Truhlar's tunnelling factor for a parabolic barrier. A prefactor is one saddle's rate divided by exp(−barrier/kT), so it includes the zero-point energy, which the barrier leaves out. Every method's rate has r²SCAN's prefactor, in which any other mode within 15 cm⁻¹ of zero counts as 15. The modes are the whole cell's, at the lower cutoff. Structures and charges are r²SCAN's. A metal counts as bonded to O and to H within 2.65 and 2.45 Å for In and 2.7 and 2.5 Å for Sc. A bond to O is broken or made if it passes that by 0.15 Å on both sides. Coordinates are in Å from the O, the vacant site, the H or the middle of two H.", "film's_making": "The film is modelled by 6 cubic and periodic cells of 150 atoms, with no surface and no hydrogen of their own. They're fully oxidised (In at +3, Sc at +3), so no cation dopes them, and they have no carriers. A learned potential cooled each from a melt, at 30 K/ps from 1,900 to 700 K, at no pressure. Its cations began mixed at random, and cells so small can't show whether they would separate. 2 more of this film's cells were dropped for beginning to crystallise. r²SCAN relaxed the cells to zero pressure, though a cube keeps a shear stress, mostly of 1 to 2 GPa, and aged them: it put a vacancy (neutral, and +2) or a proton at each O, or a hydride beside each metal atom, relaxed, undid that and relaxed again, and kept forms that were over 0.04 eV lower with no O–O or metal–metal bond. A wider search can still find lower ones. A sputtered or ALD film isn't made so, and its structure may differ.", "known_errors": "A random sample of defects was repeated, across some tens of amorphous oxides of In or Sn with various other cations. At the same structures, 55 r²SCAN barriers differed in VASP by 0.04 eV (root mean square; 5% of their mean). Against the RPA at the same structures, 227 barriers differed by 14% of their mean in r²SCAN, 8% in HSE06, 7% in DD-PBE0 and 18% in HISS (root mean squares). On average r²SCAN's were 7% lower, and HISS's 7% higher. The following tests are of the same methods in amorphous In–Ga–Zn oxides, and not in this film. At 34 sites r²SCAN's search was repeated with twice the effort and another seed. Of their 50 lowest barriers, 37 stayed within 0.05 eV. The rest moved by a median of 24%, and three several-fold, mostly as the defect began in another form. At the full cutoff and with opposite finite differences, 12 hops' r²SCAN prefactors moved by 0.08 of a decade (root mean square; 20%), but the harmonic approximation itself wasn't tested. Converged again in cells eight times as large, in r²SCAN at the lower cutoff, 61 barriers moved by 0.10 eV (root mean square; 12% of their mean), and most where the defect rearranges the film widely. Nine more had saddles whose filled level lay over r²SCAN's conduction edge or within 0.3 eV of it, and at least four of those ionised. Even with their electrons kept at the defect, the nine fell by 25% on average (17% in HSE06 at those structures), and two by over 75%. ", "lab_check": "Nothing that this method gives for defects in this film has been checked against measurements. Against six measured amorphous oxides with Sn or Mg, HSE06's gaps were on average 31% too narrow, and HISS's and DD-PBE0's 12 and 15% off (root mean squares). What follows is of the same method in oxides of In, Ga and Zn alone. We found no measurement of single hops in a film, or of H⁻'s, so only H⁺'s long-range diffusion was tested. For H⁺ in crystalline In₂O₃, HSE06's diffusivity at 450 °C was 6 times the measured one, within our bar of 30 times, but its activation energy was 44% (0.21 eV) too high, which misses our bar of 25%. In amorphous InGaZnO₄, HSE06's diffusivity (a geometric mean of eight cells) was off from four measured ones by a factor of 12 (from the logarithms' root mean square), within the bar of 30, being about 12 times too low at 100 °C and 19 times too high at 400. Its activation energy was 54% (0.44 eV) over the slope through those four, which misses the bar of 25%, and the other methods' were 46 to 68% over. The search was widened after the first comparison, in which HSE06 had a factor of 14 and 61%. The four are from one study, by way of a later paper's figure, of films rich in H whose ratio we took to be 1:1:1, and don't lie on one line: deuterium's slope up to 200 °C is 0.89 eV, and H's from 300 °C is 1.29. In crystalline ZnO, where we set no bar as measured slopes disagree, HSE06's diffusivity at 300 °C was about 85 times two measured ones, which traps may lower. Models of films' anneals and transistors' drift that were built on like calculations have missed their tests against measurements.", "cell": {"atoms": "In50 Sc10 O90", "side_Å": 12.51, "film's_density_g/cm³": 6.45}, "site": "cell 2, site 81, an O that was chosen at random, apart from its cell's others", "charges": [{"charge": "+1", "start": {"hydrogen_is": "a hydroxyl", "hydrogen": [{"nearest_O_Å": 0.996, "next_O_Å": 1.71, "between_those_O_Å": 2.7, "nearest_O's_metals": "Sc at 2.17 Å (6 O), In at 2.22 Å (6 O), In at 2.35 Å (5 O)", "Bader_charge_e": 0.59}]}, "search": "15 relaxations at neighbouring places, 55 NEBs and 67 saddles", "hops": [{"hop": "the proton moves to another O", "saddles_on_the_way": 2, "H_moves_Å": [1.95], "film's_change": {"furthest_move": "O by 0.28 Å"}, "saddle": {"its_unstable_mode_moves_most": "H", "hydrogen": [{"nearest_O_Å": 1.208, "next_O_Å": 1.21, "between_those_O_Å": 2.39, "nearest_O's_metals": "Sc at 1.99 Å (6 O), In at 2.06 Å (5 O)", "Bader_charge_e": 0.61}], "atoms_within_3.5_Å_of_the_moving_H_xyz": "H 0.00 0.00 0.00; O 1.14 -0.38 -0.13; O -1.12 0.17 0.42; Sc 0.41 -1.92 0.90; In -1.06 2.17 0.90; In 2.43 1.17 -0.53; O 1.24 2.35 0.95; O -1.29 -2.52 -0.03; O -0.26 2.64 -1.13; O -0.03 -0.86 -2.76; In -0.09 1.27 -2.72; In -2.81 -1.04 0.11; O -0.33 -1.70 2.77", "imaginary_wavenumber_cm⁻¹": 742}, "end": {"hydrogen_is": "a hydroxyl", "hydrogen": [{"nearest_O_Å": 0.973, "next_O_Å": 2.2, "between_those_O_Å": 2.83, "nearest_O's_metals": "In at 2.17 Å (6 O), In at 2.21 Å (5 O), Sc at 2.35 Å (6 O)", "Bader_charge_e": 0.58}]}, "end_over_the_start_eV": {"r²SCAN": 0.2, "HSE06": 0.2, "DD-PBE0": 0.2, "HISS": 0.17, "HSE06, relaxed": 0.2}, "barrier_eV": {"r²SCAN": 0.45, "HSE06": 0.51, "DD-PBE0": 0.51, "HISS": 0.63, "HSE06, relaxed": 0.51}, "barrier's_range_across_methods": {"eV": 0.17, "percent_of_their_mean": 33}, "zero-point_change_eV": -0.12, "other_saddles_that_slow_it": [{"over_r²SCAN's_highest_eV": {"r²SCAN": -0.11, "HSE06": -0.16, "DD-PBE0": -0.16, "HISS": -0.25}, "imaginary_wavenumber_cm⁻¹": 41, "zero-point_change_eV": 0.0, "prefactor_THz": {"100 °C": 1.0, "250 °C": 1.0, "400 °C": 1.0}}], "rates": {"100 °C": {"prefactor_THz": 74.0, "log10_of_the_rate_per_second": {"r²SCAN": 7.2, "HSE06": 6.8, "DD-PBE0": 6.8, "HISS": 5.4, "HSE06, relaxed": 6.8}, "range_in_decades": 1.9, "H's_rate_over_D's": 1.6}, "250 °C": {"prefactor_THz": 29.0, "log10_of_the_rate_per_second": {"r²SCAN": 8.6, "HSE06": 8.3, "DD-PBE0": 8.3, "HISS": 7.4, "HSE06, relaxed": 8.3}, "range_in_decades": 1.2, "H's_rate_over_D's": 1.4}, "400 °C": {"prefactor_THz": 17.0, "log10_of_the_rate_per_second": {"r²SCAN": 9.3, "HSE06": 9.1, "DD-PBE0": 9.1, "HISS": 8.4, "HSE06, relaxed": 9.1}, "range_in_decades": 0.9, "H's_rate_over_D's": 1.3}}, "notes": ["Its rates, and H's over D's (in r²SCAN), count the other saddle given too, while the barrier and the prefactor beside them are those of r²SCAN's highest alone. A height over it is from single points at both saddles, as the search left them, with spin tested only at a narrow gap. Relaxed HSE06 takes HSE06's."]}, {"hop": "the proton moves to another O", "saddles_on_the_way": 3, "H_moves_Å": [2.78], "film's_change": {"furthest_move": "O by 0.27 Å"}, "saddle": {"its_unstable_mode_moves_most": "H", "hydrogen": [{"nearest_O_Å": 1.051, "next_O_Å": 1.46, "between_those_O_Å": 2.45, "nearest_O's_metals": "In at 2.08 Å (6 O), In at 2.18 Å (5 O), In at 2.19 Å (6 O)", "Bader_charge_e": 0.61}], "atoms_within_3.5_Å_of_the_moving_H_xyz": "H 0.00 0.00 0.00; O 0.75 -0.49 -0.55; O -1.10 0.06 0.96; In 0.87 -1.51 1.26; O -0.86 1.46 -1.63; In -0.92 2.11 0.53; In -0.75 -0.76 -2.12; In 2.85 0.06 -0.75; O 1.12 2.53 1.04; O 1.75 0.05 2.44; Sc -2.47 -1.10 1.97; O -2.90 -0.60 -1.59; O -0.48 -1.86 2.81; O 3.08 -1.52 0.66", "imaginary_wavenumber_cm⁻¹": 190}, "end": {"hydrogen_is": "a hydroxyl", "hydrogen": [{"nearest_O_Å": 0.978, "next_O_Å": 1.88, "between_those_O_Å": 2.67, "nearest_O's_metals": "In at 2.10 Å (5 O), In at 2.14 Å (5 O), In at 2.29 Å (6 O)", "Bader_charge_e": 0.6}]}, "end_over_the_start_eV": {"r²SCAN": 0.34, "HSE06": 0.33, "DD-PBE0": 0.33, "HISS": 0.31, "HSE06, relaxed": 0.34}, "barrier_eV": {"r²SCAN": 0.75, "HSE06": 0.77, "DD-PBE0": 0.78, "HISS": 0.81, "HSE06, relaxed": 0.77}, "barrier's_range_across_methods": {"eV": 0.06, "percent_of_their_mean": 8}, "zero-point_change_eV": -0.05, "rates": {"100 °C": {"prefactor_THz": 6.0, "log10_of_the_rate_per_second": {"r²SCAN": 2.6, "HSE06": 2.4, "DD-PBE0": 2.3, "HISS": 1.8, "HSE06, relaxed": 2.4}, "range_in_decades": 0.8, "H's_rate_over_D's": 1.7}, "250 °C": {"prefactor_THz": 4.0, "log10_of_the_rate_per_second": {"r²SCAN": 5.3, "HSE06": 5.2, "DD-PBE0": 5.1, "HISS": 4.8, "HSE06, relaxed": 5.2}, "range_in_decades": 0.6, "H's_rate_over_D's": 1.5}, "400 °C": {"prefactor_THz": 3.1, "log10_of_the_rate_per_second": {"r²SCAN": 6.9, "HSE06": 6.7, "DD-PBE0": 6.7, "HISS": 6.4, "HSE06, relaxed": 6.7}, "range_in_decades": 0.5, "H's_rate_over_D's": 1.4}}}, {"hop": "the proton moves to another O", "saddles_on_the_way": 2, "H_moves_Å": [3.57], "film's_change": {"furthest_move": "O by 0.47 Å"}, "saddle": {"its_unstable_mode_moves_most": "H", "hydrogen": [{"nearest_O_Å": 1.227, "next_O_Å": 1.27, "between_those_O_Å": 2.5, "nearest_O's_metals": "In at 2.17 Å (5 O), In at 2.26 Å (6 O), In at 2.27 Å (5 O)", "Bader_charge_e": 0.6}], "atoms_within_3.5_Å_of_the_moving_H_xyz": "H 0.00 0.00 0.00; O 0.53 0.45 1.01; O -0.48 -0.52 -1.06; O -1.33 2.09 -0.37; O 2.37 -0.85 -0.29; In -0.34 1.30 -2.15; In 1.20 -1.65 1.52; O 0.02 -2.75 0.18; In -0.72 2.10 1.62; In 2.48 1.27 0.21; Sc -2.01 -1.92 -0.50; In 1.12 -2.12 -1.49; O 1.69 1.77 -1.67; O -1.79 0.77 2.83", "imaginary_wavenumber_cm⁻¹": 1094}, "end": {"hydrogen_is": "a hydroxyl", "hydrogen": [{"nearest_O_Å": 0.98, "next_O_Å": 2.17, "between_those_O_Å": 3.14, "nearest_O's_metals": "In at 2.23 Å (5 O), In at 2.32 Å (6 O), In at 2.39 Å (6 O)", "Bader_charge_e": 0.59}]}, "end_over_the_start_eV": {"r²SCAN": 0.52, "HSE06": 0.53, "DD-PBE0": 0.53, "HISS": 0.53, "HSE06, relaxed": 0.53}, "barrier_eV": {"r²SCAN": 0.8, "HSE06": 0.81, "DD-PBE0": 0.82, "HISS": 0.86, "HSE06, relaxed": 0.81}, "barrier's_range_across_methods": {"eV": 0.06, "percent_of_their_mean": 7}, "zero-point_change_eV": -0.11, "rates": {"100 °C": {"prefactor_THz": 960.0, "log10_of_the_rate_per_second": {"r²SCAN": 4.1, "HSE06": 4.0, "DD-PBE0": 3.9, "HISS": 3.4, "HSE06, relaxed": 4.1}, "range_in_decades": 0.8, "H's_rate_over_D's": 5.2}, "250 °C": {"prefactor_THz": 270.0, "log10_of_the_rate_per_second": {"r²SCAN": 6.7, "HSE06": 6.6, "DD-PBE0": 6.6, "HISS": 6.1, "HSE06, relaxed": 6.7}, "range_in_decades": 0.5, "H's_rate_over_D's": 3.0}, "400 °C": {"prefactor_THz": 150.0, "log10_of_the_rate_per_second": {"r²SCAN": 8.1, "HSE06": 8.1, "DD-PBE0": 8.0, "HISS": 7.7, "HSE06, relaxed": 8.1}, "range_in_decades": 0.4, "H's_rate_over_D's": 2.4}}}]}, {"charge": "−1", "start": {"hydrogen_is": "H on metal", "hydrogen": [{"nearest_O_Å": 2.493, "its_metals": "In at 1.82 Å (5 O), In at 2.32 Å (6 O), In at 2.40 Å (5 O)", "Bader_charge_e": -0.46}]}, "search": "22 relaxations at neighbouring places, 11 NEBs and 17 saddles", "ionising": "It can give electrons to the conduction band, as it becomes a hydroxyl. In r²SCAN the lowest such way found has its top 0.72 eV over the start. That is only an upper bound, and has no rate, since the band lies well over its true edge at this k-point. That way is lower than any hop that was found at this charge, so in r²SCAN it would probably ionise first.", "hops": [{"hop": "H moves among the metals", "saddles_on_the_way": 1, "H_moves_Å": [3.23], "film's_change": {"furthest_move": "O by 1.83 Å", "move_over_0.5_Å": "3 O", "bonds_broken": "6 In–O", "bonds_made": "4 In–O and 1 Sc–O"}, "saddle": {"its_unstable_mode_moves_most": "H", "hydrogen": [{"nearest_O_Å": 2.345, "its_metals": "In at 1.96 Å (4 O), In at 2.15 Å (5 O)", "Bader_charge_e": -0.49}], "atoms_within_3.5_Å_of_the_moving_H_xyz": "H 0.00 0.00 0.00; In -1.59 1.05 -0.47; In 2.10 -0.35 0.26; O -2.16 -0.58 0.71; O 1.81 1.18 -1.11; O 1.30 -0.14 2.17; In -0.75 -1.04 2.20; O 1.71 -1.59 -1.37; In 0.96 0.18 -2.70; O -1.03 1.01 -2.49; O -1.49 2.37 1.13; In 0.39 3.16 0.92; O -0.40 -1.58 -3.05; In 0.16 -3.08 -1.57", "imaginary_wavenumber_cm⁻¹": 142}, "end": {"hydrogen_is": "H on metal", "hydrogen": [{"nearest_O_Å": 2.631, "its_metals": "In at 1.88 Å (5 O), In at 2.13 Å (5 O)", "Bader_charge_e": -0.47}]}, "end_over_the_start_eV": {"r²SCAN": 0.3, "HSE06": 0.33, "DD-PBE0": 0.33, "HISS": 0.37, "HSE06, relaxed": 0.34}, "barrier_eV": {"r²SCAN": 1.31, "HSE06": 1.25, "DD-PBE0": 1.26, "HISS": 1.24, "HSE06, relaxed": 1.25}, "barrier's_range_across_methods": {"eV": 0.07, "percent_of_their_mean": 6}, "zero-point_change_eV": -0.01, "rates": {"100 °C": {"prefactor_THz": 3.0, "log10_of_the_rate_per_second": {"r²SCAN": -5.2, "HSE06": -4.4, "DD-PBE0": -4.5, "HISS": -4.2, "HSE06, relaxed": -4.5}, "range_in_decades": 1.0, "H's_rate_over_D's": 1.2}, "250 °C": {"prefactor_THz": 2.9, "log10_of_the_rate_per_second": {"r²SCAN": -0.1, "HSE06": 0.4, "DD-PBE0": 0.3, "HISS": 0.5, "HSE06, relaxed": 0.4}, "range_in_decades": 0.7, "H's_rate_over_D's": 1.2}, "400 °C": {"prefactor_THz": 2.8, "log10_of_the_rate_per_second": {"r²SCAN": 2.7, "HSE06": 3.1, "DD-PBE0": 3.0, "HISS": 3.2, "HSE06, relaxed": 3.0}, "range_in_decades": 0.5, "H's_rate_over_D's": 1.1}}}]}], "note_on_the_runs": "A run of rough relaxations has up to four, with the time of all and the steps of the longest.", "run_times": ["rough r²SCAN relaxations of a search, in our DFT code, 10 runs (151 atoms): 138 to 1,167 s each on 4 vCPUs (AMD EPYC, Intel Xeon).", "rough r²SCAN bands, with their saddles and descents, in our DFT code, 66 runs (151 atoms): 183 to 7,114 s each on 4 vCPUs (AMD EPYC, AMD EPYC 9755, Intel Xeon).", "r²SCAN saddle search and single point, in our DFT code, 5 runs (151 atoms): 327 to 914 s each on 8 vCPUs (Intel Xeon).", "single points in HSE06, DD-PBE0, HISS, with the search for lower states, in our DFT code, 8 runs (151 atoms): 41 to 60 s each on one H100.", "HSE06 saddle search and single point, in our DFT code, 4 runs (151 atoms): 29 to 33 s each on one H100.", "r²SCAN relaxation and single point, in our DFT code, 4 runs (151 atoms): 287 to 636 s each on 8 vCPUs (Intel Xeon).", "HSE06 relaxation and single point, in our DFT code, 4 runs (151 atoms): 22 to 32 s each on one H100.", "the whole cell's rough r²SCAN force constants, by finite differences, in our DFT code, 6 runs (151 atoms): 155 to 206 s each on one H100.", "the whole cell's rough r²SCAN force constants, by finite differences, in our DFT code (151 atoms): 2,844 s on 16 vCPUs (AMD EPYC).", "single points in r²SCAN, HSE06, DD-PBE0, HISS, with the search for lower states, in our DFT code, 2 runs (151 atoms): 43 to 57 s each on one H100."]}